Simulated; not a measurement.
{"formula": "Sr2Pt4SnAs3", "space_group": "P-4m2", "property": "relaxed structure and formation energy", "method": {"name": "r²SCAN", "program": "our DFT code", "known_error": "On compounds other than oxides and halides in our tests, it missed measured formation enthalpies by 0.06 eV per atom and volumes by 1.6% on average. Its competing phases and elements may have used any of our builds. Put on one zero, their energies agreed within 0.13 meV per atom in nine of ten, but about one magnetic run in fifty ended in another state."}, "notes": ["A learned potential took the relaxation's first steps, and DFT finished it. No distortion of lower symmetry was looked for, except any that an order of spins or orbitals brings, so the crystal may be unstable against one.", "The values with spin–orbit coupling rest on a further run, with no atom moved. All the others leave it out. In our tests on six compounds, our DFT code and VASP differed by 0.01 eV per atom on average in the coupling's effect on the formation energy.", "The hull is built from a list of measured and predicted phases of these elements, in the same method. Most of those were relaxed by a learned potential and then loosely by DFT, which in a few left the potential's cell as it was.", "In our tests the cohesive energies of 22 transition metals missed by 0.4 eV per atom on average, and a compound carries its elements' errors in proportion.", "The states at the Fermi level are averaged over about 0.1 eV.", "A label such as Pt1 counts that element's sites, in the structure's order.", "Our list of phases has no other structure of this formula, so none was compared.", "r²SCAN puts grey tin, the reference for Sn, about 0.1 eV per atom too far below white tin, the metal (against the real difference in Mehl et al., arXiv:2010.07168). So a metal's formation energy can be about 0.1 eV too high for each Sn atom, as our fit to measured intermetallics also finds, with a wide scatter. That changes its energy above the hull only where elemental Sn is a competing phase."], "values": {"formation_energy_eV_per_atom": -0.803, "energy_above_hull_meV_per_atom": 127, "cohesive_energy_eV_per_atom": 4.62, "band_gap_eV": 0.0, "states_at_fermi_level_per_eV_per_atom": 0.6, "unenhanced_sommerfeld_coefficient_mJ_per_K2_per_mol_of_atoms": 1.4, "density_g_per_cm3": 10.39, "volume_Å3_per_atom": 20.76, "magnetic_order": "none", "formation_energy_with_spin_orbit_eV_per_atom": -0.779, "band_gap_with_spin_orbit_eV": 0.0, "states_at_fermi_level_with_spin_orbit_per_eV_per_atom": 0.56, "dimensions_of_bonding": 3, "is_polar": false, "nearest_neighbours_Å": {"Pt–As": 2.48, "Pt–Sn": 2.65, "Sr–Pt": 3.34}, "neighbours": {"Sr": "8 Pt (4 at 3.34 and 4 at 3.42 Å), 6 As (4 at 3.39 and 2 at 3.50 Å) and 2 Sn at 3.50 Å [1 more As at 3.74 Å]", "Pt1 and Pt2": "4 As at 2.58 Å, 4 Pt at 3.17 Å and 4 Sr at 3.34 Å [PtAs₄ tetrahedron, angles 104 to 121°]", "Pt3": "3 As (1 at 2.48 and 2 at 2.65 Å), 2 Sn at 2.65 Å and 4 Sr at 3.42 Å", "Sn": "4 Pt at 2.65 Å, 4 As at 3.17 Å and 4 Sr at 3.50 Å", "As1": "4 Pt at 2.65 Å, 4 Sn at 3.17 Å and 4 Sr at 3.50 Å", "As2": "5 Pt (1 at 2.48 and 4 at 2.58 Å) and 4 Sr at 3.39 Å"}, "lowest_mixture_of_other_formulas": [{"formula": "SrPtAs", "space_group": "I4_1md", "share_of_atoms": 0.5, "formation_energy_eV_per_atom": -1.164, "structure_is_from": "Alexandria"}, {"formula": "SrPt4As6", "space_group": "C2/c", "share_of_atoms": 0.233, "formation_energy_eV_per_atom": -0.769, "structure_is_from": "the Materials Project"}, {"formula": "PtSn", "space_group": "P6_3/mmc", "share_of_atoms": 0.2, "formation_energy_eV_per_atom": -0.607, "structure_is_from": "the Materials Project"}, {"formula": "Sr2Pt8As", "space_group": "Amm2", "share_of_atoms": 0.067, "formation_energy_eV_per_atom": -0.712, "structure_is_by_analogy": true}], "energy_above_that_mixture_meV_per_atom": 127}, "structure": {"cell": {"a": 4.487, "c": 10.31}, "sites": [["Sr", "2g", 0, 0.5, 0.2399], ["Pt", "1a", 0, 0, 0], ["Pt", "1b", 0.5, 0.5, 0], ["Pt", "2g", 0, 0.5, 0.6365], ["Sn", "1c", 0.5, 0.5, 0.5], ["As", "1d", 0, 0, 0.5], ["As", "2g", 0, 0.5, 0.8768]], "relaxed_in": "r²SCAN", "before_relaxation": {"source": "a calculated one from the Alexandria database", "space_group": "P-4m2", "cell": {"a": 4.476, "c": 10.596}, "sites": [["Sr", "2g", 0, 0.5, 0.2388], ["Pt", "1a", 0, 0, 0], ["Pt", "1b", 0.5, 0.5, 0], ["Pt", "2g", 0, 0.5, 0.6392], ["Sn", "1c", 0.5, 0.5, 0.5], ["As", "1d", 0, 0, 0.5], ["As", "2g", 0, 0.5, 0.8749]]}}, "notes_on_the_results": {"notes": ["Through its 6 As, Sr shares faces with 2 Sr, edges with 2 Sr, 9 Pt and 2 Sn, and corners with 8 Sr (Sr–As–Sr 126 to 138°), 10 Pt and 4 Sn. Through their 4 As, Pt1 and Pt2 each share edges with 4 Sr and 4 Pt, and corners with 8 Sr and 8 Pt (Pt–As–Pt 120 to 121°). Through its 3 As, Pt3 shares edges with 5 Sr and 2 Sn, and corners with 2 Sr, 10 Pt (Pt–As–Pt 106 to 120°) and 4 Sn. Through its 4 As, Sn shares edges with 4 Sr, 4 Pt and 4 Sn, and corners with 8 Sr, 8 Pt and 4 Sn (Sn–As–Sn 180°).", "The formation energy is relative to fcc Sr (ferromagnetic in r²SCAN, unlike the real metal; the moments lower that metal by about 8 meV per Sr atom), fcc Pt, grey Sn and black As (not its usual form).", "No lower state came from starting with parallel or opposed spins."]}, "run_times": {"relaxation_and_ground_state": ["The learned potential PET-MAD, first guess at the structure, which DFT may not use (10 atoms): 16 s on 4 vCPUs (AMD EPYC).", "Our DFT code, r²SCAN single point, 9 runs (10 atoms): from 8 s (192 k-points, light settings) to 43 s (432 k-points) on 4 vCPUs, summing to 3.0 min.", "Our DFT code, r²SCAN single point, 3 runs (20 atoms, spin-polarised, light settings): from 21 s (98 k-points) to 32 s (128 k-points) on 16 vCPUs (AMD EPYC), summing to 75 s.", "Our DFT code, r²SCAN relaxation (10 atoms, 196 k-points, 6 steps): 8 s on 16 vCPUs (AMD EPYC).", "Our DFT code, r²SCAN single point with band energies (10 atoms, 216 k-points, bands at 121 k-points): 18 s on 16 vCPUs (Intel Xeon).", "Our DFT code, r²SCAN single point with density of states (10 atoms, 147 k-points, 1,176-point k-mesh for the density of states): 11 s on 16 vCPUs (AMD EPYC).", "Our DFT code, r²SCAN+SOC single point with density of states (10 atoms, 147 k-points, 1,176-point k-mesh for the density of states): 73 s on 16 vCPUs (Intel Xeon).", "Together these used 62 vCPU-minutes."]}}